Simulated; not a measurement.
{"formula": "DyPdAs", "space_group": "Pnma", "property": "relaxed structure and formation energy", "method": {"name": "r²SCAN", "program": "our DFT code", "known_error": "On compounds of trivalent lanthanides with 4f in the core in our tests, it missed measured volumes by 1.5% and five formation enthalpies by 0.1 eV per atom on average. Its competing phases and elements may have used any of our builds. Put on one zero, their energies agreed within 0.13 meV per atom in nine of ten, but about one magnetic run in fifty ended in another state."}, "notes": ["A learned potential took the relaxation's first steps, and DFT finished it. No distortion of lower symmetry was looked for, except any that an order of spins or orbitals brings, so the crystal may be unstable against one.", "The hull is built from a list of measured and predicted phases of these elements, in the same method. Most of those were relaxed by a learned potential and then loosely by DFT, which in a few left the potential's cell as it was.", "Dy is calculated as trivalent, with its 4f electrons held in the core, so their moment and levels are left out. Its PAW file is pslibrary's, regenerated with an added f projector that was set by agreement with VASP.", "Holding 4f in the core leaves false steps in formation energy from one lanthanide to the next. The energy above the hull mostly cancels these steps. A frozen 4f shell overstates the lanthanides' contraction."], "caution": "Some of these results are doubtful; see the notes after them.", "values": {"formation_energy_eV_per_atom": -1.326, "energy_above_hull_meV_per_atom": 0, "band_gap_eV": 0.0, "states_at_fermi_level_per_eV_per_atom": 0.015, "unenhanced_sommerfeld_coefficient_mJ_per_K2_per_mol_of_atoms": 0.04, "density_g_per_cm3": 9.97, "volume_Å3_per_atom": 19.08, "magnetic_order_without_4f_moments": "none", "dimensions_of_bonding": 3, "is_polar": false, "nearest_neighbours_Å": {"Pd–As": 2.61, "Dy–As": 2.9}, "neighbours": {"Dy": "5 As (3 at 2.90 and 2 at 2.98 Å), 6 Pd at 3.03 to 3.40 Å and 4 Dy (2 at 3.64 and 2 at 3.71 Å) [1 more As at 3.92 Å]", "Pd": "4 As (1 at 2.61, 2 at 2.63 and 1 at 2.83 Å), 6 Dy at 3.03 to 3.40 Å and 2 Pd at 3.05 Å [PdAs₄ tetrahedron, angles 97 to 116°]", "As": "4 Pd (1 at 2.61, 2 at 2.63 and 1 at 2.83 Å) and 5 Dy (3 at 2.90 and 2 at 2.98 Å)"}, "lowest_mixture_of_other_formulas": [{"formula": "DyAs", "space_group": "Fm-3m", "share_of_atoms": 0.533, "formation_energy_eV_per_atom": -1.82, "structure_is_from": "the Materials Project"}, {"formula": "DyPd5As", "space_group": "P4/mmm", "share_of_atoms": 0.467, "formation_energy_eV_per_atom": -0.754, "structure_is_from": "Alexandria"}], "energy_above_that_mixture_meV_per_atom": -4}, "structure": {"cell": {"a": 7.052, "b": 4.112, "c": 7.898}, "sites": [["Dy", "4c", 0.0311, 0.25, 0.1932], ["Pd", "4c", 0.1432, 0.25, 0.5632], ["As", "4c", 0.2472, 0.25, 0.8805]], "relaxed_in": "r²SCAN", "before_relaxation": {"source": "a calculated one from the Materials Project", "space_group": "Pnma", "cell": {"a": 7.059, "b": 4.116, "c": 7.903}, "sites": [["Dy", "4c", 0.0311, 0.25, 0.193], ["Pd", "4c", 0.1437, 0.25, 0.5632], ["As", "4c", 0.2471, 0.25, 0.8805]]}}, "notes_on_the_results": {"notes": ["The states at the Fermi level are averaged over about 0.1 eV. The mesh of k-points doesn't resolve so few, so they and the Sommerfeld coefficient are only rough.", "Through its 5 As, Dy shares edges with 6 Dy and 6 Pd, and corners with 8 Dy (Dy–As–Dy 134 to 138°) and 8 Pd. Through its 4 As, Pd shares edges with 6 Dy and 2 Pd, and corners with 8 Dy and 8 Pd (Pd–As–Pd 103 to 128°).", "The formation energy is relative to hcp Dy (taken without spin, though weak 5d moments would lower that metal by about 20 meV per atom in r²SCAN with 4f frozen), fcc Pd (ferromagnetic in r²SCAN, unlike the real metal; the moments lower that metal by about 10 meV per Pd atom) and black As (not its usual form).", "Another structure of this formula, one built by analogy with a form of SmPdAs, in space group P6_3mc, lies 21 meV per atom above the crystal.", "The relaxed crystal is itself among the listed phases, one from the Materials Project, and the Materials Project or the COD lists a sample in its space group.", "No lower state came from starting with parallel spins.", "Any gap is under 0.05 eV, as the valence and conduction bands touch or nearly do.", "Its bands, in r²SCAN, touch or overlap only slightly, and that functional can close a real gap."]}, "run_times": {"relaxation_and_ground_state": ["The learned potential PET-OMat, first guess at the structure, which DFT may not use (12 atoms): 9 s on 4 vCPUs (AMD EPYC).", "Our DFT code, r²SCAN single point, 5 runs (12 atoms): from 12 s (144 k-points, light settings) to 23 s (192 k-points) on 4 vCPUs (AMD EPYC), summing to 95 s.", "Our DFT code, r²SCAN single point (12 atoms, 400 k-points): 11 s on 16 vCPUs (AMD EPYC).", "Our DFT code, r²SCAN relaxation (12 atoms, 90 k-points, 5 steps): 11 s on 16 vCPUs (AMD EPYC).", "Our DFT code, r²SCAN single point with band energies, 2 runs (12 atoms, 192 k-points): 15 s (bands at 186 k-points) and 26 s (bands at 548 k-points) on 16 vCPUs (AMD EPYC).", "Our DFT code, r²SCAN single point with band energies, 2 runs (12 atoms, 192 k-points): 22 s (bands at 10 k-points) and 26 s (bands at 34 k-points) on 4 vCPUs (AMD EPYC).", "Together these used 27 vCPU-minutes."]}}